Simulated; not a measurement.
{"formula": "HgIn", "space_group": "R-3m", "property": "Raman spectrum", "method": {"name": "harmonic modes at Γ, from force constants by perturbation theory in r²SCAN", "program": "The DFT code, with our own scripts for the modes and their symmetries", "known_error": "In our tests on 8 metals, half of 23 measured Raman lines were met within 2.1%, but three were 13 to 15% off."}, "notes": ["The k-points can move a metal's low modes far: in our tests a denser mesh raised one by half in one metal, and made a large imaginary one real in another.", "The values leave out spin–orbit coupling."], "caution": "The crystal's structure or ground state is in some doubt; see the notes after the results.", "values": {"lines_allowed_by_symmetry": 0, "strongest_line_cm-1": null, "strongest_line_percent_of_area": null, "strongest_line_efficiency_1e-9_per_cm_per_sr": 0, "total_efficiency_1e-9_per_cm_per_sr": 0, "lines": [], "optical_modes_by_where_symmetry_allows_them": {"infrared": "A2u + Eu"}}, "structure": {"cell": {"a": 3.714, "c": 12.943}, "sites": [["Hg", "3a", 0, 0, 0], ["In", "3b", 0, 0, 0.5]], "relaxed_in": "r²SCAN", "starting_structure": "a measured one from the Crystallography Open Database"}, "ground_state": {"method": "r²SCAN", "program": "dft", "energy_above_hull_meV_per_atom": 0, "magnetic_order": "none"}, "notes_on_the_results": {"notes": ["There is no first-order Raman line. Weaker scattering by pairs of phonons isn't calculated.", "A separate calculation of its harmonic spectrum, by frozen waves, found no imaginary mode at its own wavevectors.", "The remaining notes are on the crystal's structure and ground state.", "Its volume ends 6% larger than in the measured structure from which it began, which is beyond the usual error."]}, "run_times": {"this_property": ["r²SCAN DFPT Γ-point phonons with their ground state (2 atoms, 4,500 k-points): 1.7 min on 16 vCPUs (Intel Xeon)."]}}